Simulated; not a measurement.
{"property": "adsorption energy", "adsorbate": "HfCl4", "adsorbate_name": "hafnium tetrachloride", "adsorbate_formula": "Cl4Hf", "surface": "bare monoclinic ZrO₂(-111)", "series": ["Adsorption of compounds of Hf on bare monoclinic ZrO₂(-111), changing the ligands", "Adsorption of the compounds MCl4 on bare monoclinic ZrO₂(-111), changing the central atom M", "Adsorption of HfCl4 on bare oxides, changing the oxide", "Adsorption of HfCl4 on monoclinic ZrO₂(-111), changing how the surface is ended"], "definition": "The energy of the slab with one adsorbate, less those of the relaxed clean slab and the free adsorbate, so that a negative one means binding. It has no zero-point, thermal or spin–orbit term.", "method": "Plane-wave PAW DFT, with a dipole correction and Gaussian smearing of 0.01 eV, extrapolated to none. r²SCAN+rVV10 relaxed the slabs at a cutoff of 570 eV with the Γ point. rev-vdW-DF2, RPBE-D3, HSE06-D3 and ωB97M-V are self-consistent single points on those structures, at 510 eV (570 for ωB97M-V). D3 is the dftd3 library's, with zero damping for RPBE and Becke–Johnson damping for HSE06. The free adsorbate is in a box, at Γ. The DFT code's cutoffs are the middle of a smooth edge, and its single points have its search for lower electronic states. The slab's runs have no spin, and that with the adsorbate was tested for a magnetic state.", "slab": "The slab was cut from the bulk crystal, with 3 trilayers, of which the lowest is held. Its back is bare and relaxed. Its cell has 72 O and 36 Zr, and one adsorbate on one side, which is 0.75 per nm².", "search": "The learned potential PET-MAD with D3 and another learned potential proposed poses from 208 starts and 72 further moves. DFT took a few steps in 10 trials, and went on to relax 3. The search was for the whole molecule, and didn't look for its reactions, whose products may lie much lower. Starts were put in contact, so a barrier may lie between the gas and a structure here.", "known_errors": "Against 25 measured energies of small molecules on bare MgO, TiO₂ and ZnO, r²SCAN+rVV10 passed our check. It missed them by 0.12 eV on average (20% of their mean), always binding too strongly, and changes between like cases by 0.08 eV (23%). The other methods' errors in the energies were 9% in rev-vdW-DF2, 17% in RPBE-D3, 24% in HSE06-D3 and 19% in ωB97M-V. None of those adsorbates had Cl or Hf, so this case counts as unchecked. In 76 adsorptions of molecules on silicon and, less often, its oxide and nitride, mostly weak ones, the mean differences from our values corrected to CCSD(T) were 8% (0.05 eV) for r²SCAN+rVV10, 10% for rev-vdW-DF2, 12% for ωB97M-V, 15% for RPBE-D3 and 17% for HSE06-D3. In 70 random cases, two searches that were at least as thorough as this one differed by over 0.05 eV in five (by up to 1.2 eV, or about 50%), and in a sixth only one of them found a minimum with the molecule whole. So a lower structure is missed in a few per cent or more. In 25 cases, 1.3 to 2 times the area moved the energy by 0.02 eV on average (1%), and 0.19 at most. In 27 cases on nine crystalline faces, a slab half as thick again moved it by 0.01 eV on average (1%) and 0.08 at most, but on rutile TiO₂(110) the thickness moved it by up to 0.3 eV (12%).", "doubts": ["Some of these results are doubtful; see the notes after them."], "adsorption_energy_eV": {"r²SCAN+rVV10": -3.42, "rev-vdW-DF2": -2.88, "RPBE-D3": -2.45, "HSE06-D3": -3.71, "ωB97M-V": -3.7}, "agreement": "The 5 functionals agree on the sign. They span 1.26 eV, or 37% of r²SCAN+rVV10's value.", "in_r²SCAN+rVV10": {"geometry": {"about": "A bond here is a distance within 0.4 Å of the sum of two covalent radii, or 0.3 Å with H.", "binding": "Its Hf is bonded to 2 O of the surface; 2 of its Cl are each bonded to 1 Zr of the surface; 1 of its Cl is bonded to 2 Zr of the surface.", "bonds_to_the_surface": {"adsorbate Hf (which had bonds to 4 Cl) to surface O (which had bonds to 2 Zr)": {"ang": [1.99], "bond_index_ICOBI": [0.89]}, "adsorbate Hf (which had bonds to 4 Cl) to surface O (which had bonds to 3 Zr)": {"ang": [2.1], "bond_index_ICOBI": [0.58]}, "adsorbate Cl (which had bonds to 1 Hf) to surface Zr (which had bonds to 6 O)": {"ang": [2.75, 2.81, 2.94, 3.06], "bond_index_ICOBI": [0.35, 0.31, 0.26, 0.19]}}, "height_of_its_lowest_Cl_over_the_outermost_O_ang": 1.1, "its_most_changed_bonds_free_and_adsorbed_ang": {"Hf–Cl": [[2.3, 2.743], [2.3, 2.534], [2.3, 2.528], [2.3, 2.337]]}, "largest_move_in_the_slab_but_for_H_ang": {"O": 0.28}, "shortest_distance_to_its_periodic_images_ang": 7.49}, "parts_of_the_energy_eV": {"straining_the_slab": 2.42, "straining_the_adsorbate": 2.98, "joining_the_two_in_those_shapes": -8.82}, "rVV10's_term_within_the_whole_eV": -0.67, "bader_charges_e": {"net_on_the_adsorbate's_atoms": -0.21, "at_its_closest_bonds_before_and_after": {"surface O (which had bonds to 2 Zr)": [-1.21, -1.31], "adsorbate Hf (which had bonds to 4 Cl)": [2.39, 2.54], "surface O (which had bonds to 3 Zr)": [-1.33, -1.35], "adsorbate Cl (which had bonds to 1 Hf)": [-0.6, -0.69]}}, "dipole_of_the_free_adsorbate_debye": 0.01, "shift_of_the_vacuum_level_on_adsorption_eV": 0.94, "vibrations": {"about": "Harmonic and unscaled. The slab is fixed but for atoms bonded to the adsorbate (unless 6.5 or more times as heavy as their partner), so some modes are partly the slab's. The zero-point change is with all of it fixed. The adsorbed list has only modes with over 12% of their kinetic energy on the adsorbate, so it may lack the Hf–O stretching against the surface, in which mostly the slab's lighter atom moves. Modes against the surface are rough, and those under 100 cm⁻¹ aren't listed.", "free_per_cm": [398, 396, 396, 383, 103, 103, 103, 103, 103], "adsorbed_per_cm": [370, 284, 269, 246, 244, 228, 220, 203, 184, 179, 164, 159, 154, 145, 131, 108], "change_of_zero_point_energy_on_adsorption_eV": 0.02}, "other_relaxed_structures": [{"binding": "Its Hf is bonded to 2 O of the surface; 3 of its Cl are each bonded to 1 Zr of the surface.", "closest_bonds": ["adsorbate Hf (which had bonds to 4 Cl) to surface O (which had bonds to 2 Zr), 1.95 Å", "adsorbate Cl (which had bonds to 1 Hf) to surface Zr (which had bonds to 6 O), 2.65 Å"], "energy_from_the_same_zero_eV": -3.36}, {"binding": "Its Hf is bonded to 1 O of the surface; 3 of its Cl are each bonded to 1 Zr of the surface.", "closest_bonds": ["adsorbate Hf (which had bonds to 4 Cl) to surface O (which had bonds to 2 Zr), 1.91 Å", "adsorbate Cl (which had bonds to 1 Hf) to surface Zr (which had bonds to 6 O), 2.79 Å"], "energy_from_the_same_zero_eV": -3.35}], "structure": {"about": "In Å, from the slab's nearest atom, with z along the outward normal.", "cell_ang": [[11.97, 0.0, 0.0], [-4.981, 11.115, 0.0], [0.0, 0.0, 30.0]], "adsorbate": ["Hf 1.56 -0.06 1.24", "Cl 1.25 2.45 1.23", "Cl 3.97 0.61 1.63", "Cl 0.78 -0.43 3.41", "Cl 1.57 -2.80 1.07"], "nearest_atoms_of_the_slab": ["O 0.00 0.00 0.00", "O 2.60 -0.70 -0.46", "Zr 1.51 3.14 -1.42", "Zr 4.03 0.76 -1.18", "Zr 0.87 -4.22 -1.40", "O 2.83 -4.76 -0.75", "O -0.49 2.51 -1.25", "Zr 3.95 -2.85 -0.86", "O 3.53 2.78 -0.78", "Zr 0.93 -0.86 -1.75", "O -0.36 -2.40 -1.45", "O 2.09 -2.63 -2.21", "O 5.17 -1.09 -1.00", "O 0.37 4.90 -1.13", "O 1.92 1.15 -2.04", "O 6.04 1.25 -1.27", "O -1.05 -4.73 -0.91"]}}, "orbital_levels_from_the_vacuum_eV": {"about": "A thin slab's edges differ from a thick crystal's, and may be those of either face. An empty level within 1.2 eV of the vacuum is left out.", "r²SCAN+rVV10": {"clean_slab_over_the_whole_zone": {"highest_filled": -6.85, "lowest_empty": -2.74}, "free_adsorbate": {"highest_filled": -8.66, "lowest_empty": -2.77}, "with_the_adsorbate_on_the_mesh": {"highest_filled": -7.82, "lowest_empty": -3.69, "shares_of_those_on_the_adsorbate": [0.0, 0.05]}}, "HSE06": {"clean_slab_over_the_whole_zone": {"highest_filled": -7.54, "lowest_empty": -2.34}, "free_adsorbate": {"highest_filled": -9.29, "lowest_empty": -2.47}, "with_the_adsorbate_on_the_mesh": {"highest_filled": -8.52, "lowest_empty": -3.31, "shares_of_those_on_the_adsorbate": [0.0, 0.06]}}}, "notes_on_the_results": {"doubts": ["It counts as whole, but has 1 Hf–Cl bond stretched by over 18%, and so has gone part of the way to a reaction."]}, "runs_below": "They are those on the slab with its adsorbate, and any that ran out of memory. The references' had like inputs, and are left out with their warnings. The first steps were stopped after six on purpose, which the DFT code can call a failure.", "run_times": ["relaxations with a learned potential, and not DFT, 2 runs (113 atoms): 1 to 27 s each on one shared H100.", "anneals by molecular dynamics, and relaxations with a learned potential, and not DFT (113 atoms): 29 s on one shared H100.", "search for poses with the learned potential PET-MAD-S 1.6.0 and D3 (113 atoms): 1,019 s on 16 vCPUs (AMD EPYC).", "r²SCAN+rVV10 first steps from several poses in the DFT code, 3 runs (113 atoms): 140 to 318 s each on 8 vCPUs (AMD EPYC).", "r²SCAN+rVV10 relaxation (113 atoms): 68 s on 8 vCPUs (AMD EPYC).", "r²SCAN+rVV10 forces at displaced structures, for vibrations, in the DFT code (113 atoms): 1,718 s on 8 vCPUs (AMD EPYC).", "r²SCAN+rVV10 single point, 3 runs (113 atoms): 140 to 219 s each on 8 vCPUs (AMD EPYC).", "rev-vdW-DF2 and RPBE single points (113 atoms): 36 s on 8 vCPUs (AMD EPYC).", "HSE06 single point (113 atoms): 20 s on one H200.", "ωB97M-V single point (113 atoms): 41 s on one H200."]}